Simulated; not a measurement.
{"formula": "Sr2YTaO6", "space_group": "P2_1/c", "property": "relaxed structure and ground state", "method": {"name": "revPBE+D3", "program": "dft", "in_general": "The crystal is relaxed with density functional theory in a plane-wave PAW code, using revPBE+D3, with spin. That is revPBE, a GGA functional, with the D3(BJ) correction for dispersion forces. DFT starts from a learned potential's guess (PET-MAD or PET-OMat) where that lies near the starting structure, and from the starting structure too where the guess goes far. A few collinear magnetic orders are tried wherever a moment survives, and the relaxation keeps the starting symmetry unless such an order lowers it. All this is at 0 K, for perfectly ordered crystals, without zero-point energy, spin–orbit coupling or a Hubbard U."}, "values": {"volume_Å3_per_atom": 14.12, "density_g_per_cm3": 6.36, "formation_energy_eV_per_atom": -3.191, "band_gap_eV": 3.97, "least_direct_gap_eV": 4.01, "magnetic_order": "none"}, "structure": {"cell": {"a": 5.809, "b": 5.892, "c": 10.078, "beta": 125.01}, "sites": [["Sr", "4e", 0.2579, 0.037, 0.7495], ["Y", "2a", 0, 0, 0], ["Ta", "2d", 0.5, 0, 0.5], ["O", "4e", 0.1818, 0.0246, 0.2649], ["O", "4e", 0.2663, 0.6963, 0.042], ["O", "4e", 0.3525, 0.2239, 0.0459]], "relaxed_in": "revPBE+D3", "starting_structure": "a measured one from the Crystallography Open Database", "before_relaxation": {"space_group": "P2_1/c", "cell": {"a": 5.812, "b": 5.859, "c": 10.075, "beta": 125.08}, "sites": [["Sr", "4e", 0.2557, 0.0295, 0.7497], ["Y", "2a", 0, 0, 0], ["Ta", "2d", 0.5, 0, 0.5], ["O", "4e", 0.1883, 0.0196, 0.2635], ["O", "4e", 0.2658, 0.6984, 0.0384], ["O", "4e", 0.3441, 0.2259, 0.041]]}}, "measured": ["Measured at 293 K: a = 5.812 Å, b = 5.859 Å, c = 10.075 Å and β = 125.08° (Howard et al., Acta Crystallographica B, 2005; COD 2100266). The relaxed volume is 0.6% larger. In the measured cell, the relaxed fractional coordinates put every atom within 0.06 Å of its measured place."], "notes_on_the_results": {"notes": ["Relaxed Sr₂YTaO₆: space group P2_1/c, 20 atoms in the primitive cell, 14.12 Å³ per atom, 6.36 g/cm³", "Neighbours: Sr has 8 O at 2.50 to 2.92 Å [2 more O at 3.35 to 3.36 Å]. Y has 6 O (4 at 2.24 and 2 at 2.25 Å) [YO₆ octahedron]. Ta has 6 O (2 at 2.00 and 4 at 2.01 Å) [TaO₆ octahedron]. O1 has 1 Ta at 2.01 Å, 1 Y at 2.24 Å and 2 Sr at 2.50 and 2.64 Å. O2 has 1 Ta at 2.00 Å, 1 Y at 2.24 Å and 3 Sr (1 at 2.53, 1 at 2.80 and 1 at 2.92 Å). O3 has 1 Ta at 2.01 Å, 1 Y at 2.25 Å and 3 Sr (1 at 2.53, 1 at 2.79 and 1 at 2.92 Å). The shortest Sr–Y distance is 3.42 Å and Sr–Ta 3.42 Å.", "Formation energy: −3.191 eV per atom, from fcc Sr (space group Fm-3m), hcp Y (space group P6_3/mmc), bcc Ta (space group Im-3m) and O₂ molecules.", "Magnetism: no moments survive from a start with parallel spins.", "Band gap (revPBE+D3): 3.97 eV, indirect, from a point near k = (0.17, 0, −0.31) to Γ. At their nearest, the two edges' k-points lie 0.21 Å⁻¹ apart. The least direct gap is 4.01 eV, at Γ. Here k is in the reciprocal axes of the conventional cell."]}, "run_times": {"this_calculation": ["revPBE+D3 single point, 2 runs (20 atoms): 18 s (36 k-points, spin-polarised) and 25 s (150 k-points) on 4 vCPUs (Intel Xeon).", "revPBE+D3 relaxation (20 atoms, 36 k-points, 5 steps): 19 s on 4 vCPUs (Intel Xeon).", "revPBE+D3 single point with band energies (20 atoms, 36 k-points, bands at 96 k-points): 8 s on 16 vCPUs (AMD EPYC).", "revPBE+D3 single point with band energies (20 atoms, 36 k-points, bands at 55 k-points): 24 s on 4 vCPUs (Intel Xeon).", "s-dftd3, D3 dispersion energies at several volumes (20 atoms): 1 s on 4 vCPUs (AMD EPYC).", "Together these used 7.9 vCPU-minutes."]}}